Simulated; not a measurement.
{"formula": "Hf2RuPdBi2", "space_group": "I-42d", "property": "relaxed structure and formation energy", "method": {"name": "r²SCAN", "program": "dft", "known_error": "On compounds other than oxides and halides in our tests, it missed measured formation enthalpies by 0.06 eV per atom and volumes by 1.6% on average. Its competing phases and elements may have used any of our builds. Put on one zero, their energies agreed within 0.13 meV per atom in nine of ten, but about one magnetic run in fifty ended in another state."}, "notes": ["A learned potential took the relaxation's first steps, and DFT finished it. No distortion of lower symmetry was looked for, except any that an order of spins or orbitals brings, so the crystal may be unstable against one.", "The values with spin–orbit coupling rest on a further run, with no atom moved. All the others leave it out. In our tests on four compounds of Pb, formation energies lay 0.12 eV per atom below measured enthalpies on average without the coupling, and 0.03 below with it.", "The hull is built from a list of measured and predicted phases of these elements, in the same method. Most of those were relaxed by a learned potential and then loosely by DFT, which in a few left the potential's cell as it was.", "In our tests the cohesive energies of 22 transition metals missed by 0.4 eV per atom on average, and a compound carries its elements' errors in proportion.", "Without spin–orbit coupling, which lowers free atoms of Tl, Pb, Bi and Po, the cohesive energy is too high.", "Our list of phases has no other structure of this formula, so none was compared.", "Without spin–orbit coupling, the gap in r²SCAN of a compound of Pb, Bi or Po can be far wider than the real one, as it is in PbTe and Bi₂Te₃."], "caution": "Some of these results are doubtful; see the notes after them.", "structure": {"cell": {"a": 6.424, "c": 12.797}, "sites": [["Hf", "8d", 0.2403, 0.25, 0.125], ["Ru", "4a", 0, 0, 0], ["Pd", "4b", 0, 0, 0.5], ["Bi", "8d", 0.7517, 0.25, 0.125]], "relaxed_in": "r²SCAN", "before_relaxation": {"source": "a calculated one from the Open Quantum Materials Database", "space_group": "I-42d", "cell": {"a": 6.454, "c": 12.85}, "sites": [["Hf", "8d", 0.241, 0.25, 0.125], ["Ru", "4a", 0, 0, 0], ["Pd", "4b", 0, 0, 0.5], ["Bi", "8d", 0.7515, 0.25, 0.125]]}}, "values": {"formation_energy_eV_per_atom": -0.513, "energy_above_hull_meV_per_atom": 31, "cohesive_energy_eV_per_atom": 5.13, "band_gap_eV": 0.34, "gap_is_direct": true, "least_direct_gap_eV": 0.34, "density_g_per_cm3": 12.36, "volume_Å3_per_atom": 22.0, "magnetic_order": "none", "formation_energy_with_spin_orbit_eV_per_atom": -0.465, "band_gap_with_spin_orbit_eV": 0.37, "least_direct_gap_with_spin_orbit_eV": 0.37, "dimensions_of_bonding": 3, "is_polar": false, "nearest_neighbours_Å": {"Hf–Ru": 2.74, "Ru–Bi": 2.77, "Pd–Bi": 2.78}, "neighbours": {"Hf": "2 Ru at 2.74 Å, 2 Pd at 2.81 Å and 6 Bi at 3.14 to 3.29 Å", "Ru": "4 Hf at 2.74 Å and 4 Bi at 2.77 Å", "Pd": "4 Bi at 2.78 Å and 4 Hf at 2.81 Å", "Bi": "2 Ru at 2.77 Å, 2 Pd at 2.78 Å and 6 Hf at 3.14 to 3.29 Å"}, "lowest_mixture_of_other_formulas": [{"formula": "Hf3Pd4Bi4", "space_group": "I-42m", "share_of_atoms": 0.458, "formation_energy_eV_per_atom": -0.51, "structure_is_from": "our own calculations"}, {"formula": "HfRu", "space_group": "Pm-3m", "share_of_atoms": 0.333, "formation_energy_eV_per_atom": -0.864, "structure_is_from": "the Materials Project"}, {"formula": "Bi", "share_of_atoms": 0.12}, {"formula": "Hf8Bi9", "space_group": "P4/nmm", "share_of_atoms": 0.088, "formation_energy_eV_per_atom": -0.245, "structure_is_by_analogy": true}], "energy_above_that_mixture_meV_per_atom": 31}, "notes_on_the_results": {"notes": ["With a gap as narrow as this crystal's, r²SCAN can put the wrong valley lowest, as it does in Ge.", "The formation energy is relative to hcp Hf, hcp Ru, fcc Pd (ferromagnetic in r²SCAN, unlike the real metal; the moments lower that metal by about 10 meV per Pd atom) and rhombohedral Bi.", "No moments survive from a start with parallel spins.", "The band gap is direct, at Γ.", "Spin–orbit coupling changes the gap by at most a third, and on average narrows the direct gaps by under a third of the least one, so the bands are taken not to be inverted by it."]}, "run_times": {"relaxation_and_ground_state": ["The learned potential PET-MAD, first guess at the structure, which DFT may not use (12 atoms): 17 s on 4 vCPUs (AMD EPYC).", "r²SCAN single point, 6 runs (12 atoms): from 9 s (75 k-points, light settings) to 23 s (128 k-points) on 4 vCPUs (AMD EPYC), summing to 1.8 min.", "r²SCAN relaxation (12 atoms, 75 k-points, 5 steps): 24 s on 4 vCPUs (AMD EPYC).", "r²SCAN single point with band energies (12 atoms, 5×5×5 k-mesh, bands at 61 k-points): 15 s on 16 vCPUs (AMD EPYC).", "r²SCAN single point with band energies, 2 runs (12 atoms, 5×5×5 k-mesh, bands at 3 k-points): 19 to 24 s each on 4 vCPUs (AMD EPYC).", "r²SCAN+SOC single point with band energies, 2 runs (12 atoms, 75 k-points): 24 s (bands at 9 k-points) and 29 s (with a search for the band edges over many further k-points) on 16 vCPUs (AMD EPYC).", "Together these used 31 vCPU-minutes."]}}